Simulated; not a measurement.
{"formula": "C7H8ClCuN3O2", "space_group": "P-1", "property": "band gap", "method": {"name": "HSE06, without phonons or spin–orbit coupling", "program": "dft", "known_error": "In our tests on nine magnetic oxides of copper, HSE06's gap was always wider than the measured one, by 1.4 eV on average."}, "notes": ["Whether the gap is direct is judged in the zone of the magnetic cell, which is twice as large as the crystal's primitive cell and folds its bands.", "Excitations within a partly filled d shell can absorb light far below this gap.", "The remaining notes are on the crystal's structure and ground state.", "r²SCAN binds monovalent Cu in oxides too weakly against divalent Cu and the metal, by about 0.1 eV for each Cu atom in our test against measurement. So it makes Cu₂O unstable against CuO and Cu, though the real one is stable. r²SCAN binds monovalent Cu in halides too weakly against divalent Cu and the metal, by 0.3 to 0.5 eV for each Cu atom in our tests against measurement. So it makes the real CuCl, CuBr and CuI unstable, and halides with less Cu too stable.", "r²SCAN+rVV10 can choose the wrong magnetic order, or give one to a crystal that really has none."], "values": {"band_gap_eV": 3.53, "gap_type": "direct", "least_direct_gap_eV": 3.53, "sizes_of_the_largest_moments_within_atomic_spheres_μB": {"Cu": 0.71}}, "structure": {"cell": {"a": 6.737, "b": 8.184, "c": 8.834, "alpha": 68.25, "beta": 73.52, "gamma": 71.2}, "sites": [["Cu", "2i", 0.2231, 0.4542, 0.0801], ["C", "2i", 0.1375, 0.224, 0.4584], ["C", "2i", 0.2259, 0.1103, 0.3417], ["C", "2i", 0.2422, 0.846, 0.8387], ["C", "2i", 0.2561, 0.9962, 0.8675], ["C", "2i", 0.2811, 0.7663, 0.0937], ["C", "2i", 0.2829, 0.3435, 0.437], ["C", "2i", 0.2958, 0.6426, 0.2573], ["O", "2i", 0.2487, 0.1954, 0.1834], ["O", "2i", 0.2738, 0.9432, 0.3958], ["N", "2i", 0.2582, 0.7046, 0.9805], ["N", "2i", 0.2798, 0.9436, 0.0279], ["N", "2i", 0.2759, 0.4844, 0.2787], ["H", "2i", -0.0186, 0.3098, 0.432], ["H", "2i", 0.1147, 0.1338, 0.5848], ["H", "2i", 0.223, 0.8323, 0.7271], ["H", "2i", 0.2536, 0.1335, 0.7896], ["H", "2i", 0.2334, 0.4037, 0.538], ["H", "2i", 0.2833, 0.0294, 0.0888], ["H", "2i", 0.3186, 0.6849, 0.353], ["H", "2i", 0.4476, 0.2624, 0.441], ["Cl", "2i", 0.2001, 0.4407, 0.8319]], "relaxed_in": "r²SCAN+rVV10", "starting_structure": "a measured one from the Crystallography Open Database"}, "ground_state": {"method": "r²SCAN+rVV10", "program": "dft", "energy_above_hull_meV_per_atom": 210, "band_gap_eV": 1.68, "magnetic_order": "antiferromagnetic"}, "run_times": {"this_property": ["HSE06 single point with band energies (88 atoms, 12 k-points, bands at 7 k-points, spin-polarised): 1.9 min on 32 vCPUs (AMD EPYC)."]}}